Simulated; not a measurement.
{"formula": "Fe2P5O15", "space_group": "Pc", "property": "relaxed structure and formation energy", "method": {"name": "r²SCAN+U (U = 2.5 eV on Fe)", "program": "dft", "known_error": "On oxides and halides with a U in our tests, it missed measured formation enthalpies by 0.03 eV per atom and volumes by 1% on average. Its competing phases and elements may have used any of our builds. Put on one zero, their energies agreed within 0.13 meV per atom in nine of ten, but about one magnetic run in fifty ended in another state."}, "notes": ["The hull is built from a list of measured and predicted phases of these elements, in the same method. Most of those were relaxed by a learned potential and then loosely by DFT, which in a few left the potential's cell as it was.", "The energies of the metals with a U, and of O₂, F₂ and Cl₂, each have a shift that is fitted to measured formation enthalpies.", "A label such as Fe1 counts that element's sites, in the structure's order.", "The formation energy is relative to Fe's fitted energy, black P (measured enthalpies usually start from red P or else from white P, which lies higher) and O₂'s fitted energy.", "In our tests on oxides, the gap in r²SCAN with a U missed measured ones by 0.5 eV on average, and was about as often too wide as too narrow.", "r²SCAN+U can choose the wrong magnetic order, or give one to a crystal that really has none."], "caution": "Some of these results are doubtful; see the notes after them.", "structure": {"cell": {"a": 5.257, "b": 8.056, "c": 13.409, "beta": 106.85}, "sites": [["Fe", "2a", 0, 0.2091, 0], ["Fe", "2a", 0.1402, 0.2146, 0.4382], ["P", "2a", 0.0694, 0.4339, 0.2231], ["P", "2a", 0.4262, 0.3196, 0.8608], ["P", "2a", 0.5779, 0.0249, 0.3244], ["P", "2a", 0.563, -0.008, 0.6069], ["P", "2a", 0.7194, 0.3261, 0.5777], ["O", "2a", 0.133, 0.3284, 0.1436], ["O", "2a", 0.2184, 0.2873, 0.9129], ["O", "2a", 0.3062, 0.4363, 0.7615], ["O", "2a", 0.2756, 0.0311, 0.5511], ["O", "2a", 0.4013, 0.1275, 0.3678], ["O", "2a", 0.4585, 0.1536, 0.7963], ["O", "2a", 0.4355, 0.3602, 0.5194], ["O", "2a", 0.5693, 0.0947, 0.213], ["O", "2a", 0.6949, 0.3773, 0.919], ["O", "2a", 0.7256, 0.1587, 0.644], ["O", "2a", 0.7045, 0.1134, 0.0509], ["O", "2a", 0.8119, 0.4537, 0.6702], ["O", "2a", 0.8685, 0.0194, 0.3856], ["O", "2a", 0.9178, 0.3097, 0.5186], ["O", "2a", 1.0065, 0.3567, 0.3153]], "relaxed_in": "r²SCAN+U (U = 2.5 eV on Fe)", "before_relaxation": {"source": "a calculated one from the Materials Project", "space_group": "Pc", "cell": {"a": 5.275, "b": 8.419, "c": 13.716, "beta": 109.03}, "sites": [["Fe", "2a", 0, 0.2107, 0], ["Fe", "2a", 0.1412, 0.2117, 0.421], ["P", "2a", 0.0751, 0.4327, 0.2138], ["P", "2a", 0.4057, 0.3201, 0.8608], ["P", "2a", 0.547, 0.0117, 0.3134], ["P", "2a", 0.5924, 0.0097, 0.6014], ["P", "2a", 0.7399, 0.3281, 0.5626], ["O", "2a", 0.1665, 0.3383, 0.1399], ["O", "2a", 0.187, 0.2946, 0.9058], ["O", "2a", 0.307, 0.4393, 0.7641], ["O", "2a", 0.3121, 0.0356, 0.5259], ["O", "2a", 0.3487, 0.1191, 0.3371], ["O", "2a", 0.4289, 0.1627, 0.7942], ["O", "2a", 0.4544, 0.3518, 0.4937], ["O", "2a", 0.5474, 0.059, 0.2017], ["O", "2a", 0.6809, 0.3645, 0.9272], ["O", "2a", 0.7412, 0.1763, 0.6365], ["O", "2a", 0.7741, 0.1006, 0.0727], ["O", "2a", 0.8164, 0.4603, 0.6497], ["O", "2a", 0.8364, 0.0172, 0.3837], ["O", "2a", 0.9518, 0.3057, 0.5126], ["O", "2a", 0.9898, 0.3553, 0.2984]]}}, "values": {"formation_energy_eV_per_atom": -2.27, "energy_above_hull_meV_per_atom": 28, "band_gap_eV": 0.47, "gap_is_direct": false, "least_direct_gap_eV": 2.18, "density_g_per_cm3": 3.1, "volume_Å3_per_atom": 12.35, "magnetic_order": "ferrimagnetic", "kind_of_order_is_decided_in_this_method": false, "net_moment_μB_per_formula_unit": 1.0, "dimensions_of_bonding": 3, "is_polar": true, "nearest_neighbours_Å": {"P–O": 1.47, "Fe–O": 1.96}, "neighbours": {"Fe1": "6 O at 1.96 to 2.40 Å [FeO₆ octahedron, uneven bonds, angles 66 to 108°]", "Fe2": "6 O at 1.96 to 2.10 Å [FeO₆ octahedron, angles 77 to 99°]", "P1, P2, P3, P4 and P5": "4 O at 1.47 to 1.63 Å", "O1, O2, O5, O7, O9, O11, O14 and O15": "1 P at 1.47 to 1.50 Å and 1 Fe at 1.96 to 2.14 Å (P–O–Fe 122 to 167°)", "O3, O6, O8, O10 and O12": "2 P at 1.57 to 1.63 Å (128 to 138° apart)", "O4 and O13": "1 P at 1.51 Å and 2 Fe (1 at 2.09 to 2.10 and 1 at 2.37 to 2.40 Å)"}, "shortest_distances_of_other_pairs_Å": {"Fe–Fe": 3.64}, "lowest_mixture_of_other_formulas": [{"formula": "FeP3O9", "space_group": "Cc", "share_of_atoms": 0.591, "formation_energy_eV_per_atom": -2.302, "structure_is_from": "the Materials Project"}, {"formula": "FeP2O6", "space_group": "C2/c", "share_of_atoms": 0.409, "formation_energy_eV_per_atom": -2.291, "structure_is_from": "the Materials Project"}], "energy_above_that_mixture_meV_per_atom": 28}, "notes_on_the_results": {"notes": ["DFT reaches this structure both by itself and after a learned potential has taken the relaxation's first steps. No distortion of lower symmetry was looked for, except any that an order of spins or orbitals brings, so the crystal may be unstable against one.", "The crystal's relaxation moved far from the starting structure.", "Through its 6 O, each Fe shares an edge with 1 Fe, and corners with 6 P. Through their 4 O, P1, P2 and P5 each share corners with 2 Fe and 2 P (P–O–P 128 to 138°). Through their 4 O, P3 and P4 each share corners with 3 Fe and 2 P (P–O–P 128 to 136°).", "No other structure of this formula was found to lie lower.", "The magnetic order is undecided, since the lowest states are too close to rank with confidence.", "Occupations of the d shells' natural orbitals, out of 1 for each spin, with U = 2.5 eV on Fe: Fe1, majority 1.00 × 3, 0.99 × 2 and minority 0.99, 0.10, 0.06, 0.04, 0.03; Fe2, majority 1.00, 0.99 × 4 and minority 0.21, 0.19, 0.11, 0.09, 0.08.", "The electrons with a U may settle in several states, and this is the lowest that a search found in this cell.", "The band gap runs from the top of the valence bands at the zone-boundary point k = (0, 0.5, 0) in the majority spin to the bottom of the conduction bands at Γ in the other. The least direct gap within one spin lies at the zone-boundary point k = (0, 0.5, 0). Here k is in the reciprocal axes of the conventional cell."]}, "run_times": {"relaxation_and_ground_state": ["The learned potential PET-OMat, first guess at the structure, which DFT may not use (44 atoms): 20 s on 4 vCPUs (AMD EPYC).", "r²SCAN+U single point, 34 runs: from 15 s (44 atoms, 12 k-points, spin-polarised, light settings) to 2.7 min (88 atoms, 48 k-points, spin-polarised) on 16 vCPUs (AMD EPYC), summing to 28 min.", "r²SCAN+U search for the lowest filling of the orbitals, 3 runs (44 atoms, 6 k-points, spin-polarised, light settings): 88 s to 4.3 min each on 4 vCPUs (AMD EPYC), summing to 9.8 min.", "r²SCAN+U relaxation, 2 runs (44 atoms, spin-polarised, 9 steps): 70 s (20 k-points) and 1.9 min (36 k-points) on 16 vCPUs (AMD EPYC).", "r²SCAN+U single point with band energies, 2 runs (44 atoms, 96 k-points, spin-polarised): 81 s (bands at 10 k-points) and 3.5 min (bands at 95 k-points) on 16 vCPUs (AMD EPYC).", "Together these used 10 vCPU-hours."]}}